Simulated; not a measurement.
{"formula": "MgSO3", "space_group": "P2_1/c", "property": "Bader charges", "method": {"name": "r²SCAN, with Bader's analysis of the density", "program": "our DFT code", "known_error": "In our tests on over 100 crystals, our DFT code's and VASP's mean charges of an element differed by 0.01 e in the median, and by about 0.3 e at most, in perchlorates, where our DFT code's match a calculation with all the electrons."}, "notes": ["A Bader charge is not an oxidation state: in a salt it's usually smaller, and in an alloy it also counts how the atoms share the space.", "Our own script averages the atoms' charges, and gives any maximum of the density on a bond between two like atoms of a non-metal or metalloid to those atoms.", "The remaining notes are on the crystal's structure and ground state.", "The gap in r²SCAN is typically 20 to 30% too narrow, by our tests."], "caution": "The crystal's structure or ground state is in some doubt; see the notes after the results.", "values": {"mean_charges_e": {"Mg": 1.79, "S": 2.62, "O": -1.47}, "mean_basin_volumes_Å3": {"Mg": 5.1, "S": 13.0, "O": 14.8}}, "structure": {"cell": {"a": 5.277, "b": 11.955, "c": 8.05, "beta": 100.6}, "sites": [["Mg", "4e", 0.1046, 0.2458, 0.1597], ["Mg", "4e", 0.3396, 0.5779, 0.1162], ["S", "4e", 0.0761, 0.5182, 0.7426], ["S", "4e", 0.5076, 0.1764, -0.0053], ["O", "4e", 0.0428, 0.5996, 0.2595], ["O", "4e", 0.1078, 0.0805, 0.6597], ["O", "4e", 0.2547, 0.2395, 0.925], ["O", "4e", 0.3272, 0.5131, 0.8732], ["O", "4e", 0.2772, 0.7338, 0.9907], ["O", "4e", 0.4604, 0.161, 0.1766]], "relaxed_in": "r²SCAN", "starting_structure": "a calculated one from the Alexandria database"}, "ground_state": {"method": "r²SCAN", "program": "our DFT code", "energy_above_hull_meV_per_atom": 91, "magnetic_order": "none"}, "notes_on_the_results": {"notes": ["The remaining notes are on the crystal's structure and ground state.", "The crystal's relaxation moved far from the starting structure.", "Another structure of this formula, one from the Materials Project in space group R-3, lies 15 meV per atom below the crystal."]}, "run_times": {"this_property": ["Our DFT code, r²SCAN single point with Bader charges (40 atoms, 84 k-points): 37 s on 16 vCPUs (Intel Xeon)."]}}